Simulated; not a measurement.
{"formula": "HfTiRu", "space_group": "Amm2", "property": "optical response and colour of a metal", "method": {"name": "r²SCAN", "program": "dft", "known_error": "In our tests on 21 metals, its reflectance near 633 nm missed the measured one by 4 percentage points in the median, but by 19 to 28 in copper, TiN and AuAl₂, and in an earlier test by 38 in VN."}, "notes": ["The spectrum is that of independent particles, without local fields or spin–orbit coupling. The free electrons' damping isn't calculated, but taken as 0.1 eV. The transitions between bands are smeared by 0.1 eV, and their lifetimes, which would smooth peaks and dips, are left out.", "A reflectance is a flat surface's at normal incidence, and the colour is that of its mirror reflection in daylight. They and ε are means over polarisations. The film is free-standing and has that mean ε, and the sunlight is AM1.5G. The sphere is far smaller than the wavelength, and a value for a range is a mean over photon energy.", "The lowest plasmon is taken as the first energy at which ε₁ rises through zero with an ε₂ under 2, or under 5 if that zero is sharp. The strongest peak of energy loss can lie far higher. Over 8 eV ε₁ often grazes zero, so the plasmon can be many eV wide, and another zero could have counted. Its energy hasn't been tested against measurement."], "values": {"unscreened_plasma_energy_of_free_electrons_eV": 3.7, "least_unscreened_plasma_energy_over_polarisations_eV": 3.22, "polarisation_of_plasmon_and_onset": "along b", "lowest_plasmon_eV": 15.17, "interband_onset_eV": null, "reflectance_percent": {"450 nm": 55, "550 nm": 56, "633 nm": 58, "650 nm": 58}, "permittivity_at_633_nm": {"ε1": 2.9, "ε2": 29}, "interband_ε2": {"0.5 eV": 53, "0.75 eV": 41, "1 eV": 29, "1.25 eV": 31, "1.5 eV": 34, "2 eV": 28, "3 eV": 19, "5 eV": 12}, "colour_CIELAB": {"L*": 80, "a*": 1, "b*": 1, "C*": 2}, "sunlight_absorbed_by_an_opaque_piece_percent": 42, "daylight_through_a_10_nm_film_percent": 17, "width_of_hyperbolic_range_eV": 0.0, "absorption_of_a_small_sphere_in_water_um2_per_um3": {"400 to 700 nm": 11, "700 to 1350 nm": 3.8}, "mean_interband_ε2_from_800_to_2500_nm": 36}, "structure": {"cell": {"a": 4.597, "b": 3.194, "c": 13.773}, "sites": [["Hf", "2a", 0, 0, 0], ["Hf", "2b", 0.5, 0, 0.1607], ["Ti", "2a", 0, 0, 0.3184], ["Ti", "2b", 0.5, 0, 0.4673], ["Ru", "2a", 0, 0, 0.6632], ["Ru", "2b", 0.5, 0, 0.8221]], "relaxed_in": "r²SCAN", "starting_structure": "a calculated one from the Alexandria database"}, "ground_state": {"method": "r²SCAN", "program": "dft", "energy_above_hull_meV_per_atom": 48, "magnetic_order": "none"}, "notes_on_the_results": {"notes": ["The free electrons' plasma energy is 3.70 eV (3.7 along a, 4.2 along b and 3.2 along c). The plasmon is given for light polarised along b, where the crystal conducts best. That polarisation's ε₁ first rises through zero at 0.72 eV, but with an ε₂ of 40 that is too damped to count as a plasmon. The lowest zero that is sharp, or has little loss, is the plasmon at 15.17 eV.", "For light polarised along b, the ε₂ of the transitions between bands is already over 1 at 0.3 eV, the lowest energy that is looked at, so no onset is given. A clear window, in which it stays under 1 just above the plasmon, is looked for only where the plasmon lies under 5 eV.", "At 633 nm, by axis, ε is 3.6 + 30i along a, −0.48 + 28i along b and 5.6 + 29i along c. Depending on the polarisation, it reflects 58% along a, 59% along b and 57% along c, a contrast of 3 points by the unrounded values.", "The absorption of a small sphere of it in water has no strong, clear peak between 0.5 and 5 eV, but rises to 45 μm² per μm³ by 5 eV. The sphere's plasmon needs ε₁ near −3.5 and a small ε₂.", "From 2.85 eV to 3.76 eV, ε₁ is negative for one polarisation and positive for another, and that is the widest of several such stretches. But to count as hyperbolic it has to be larger in size than ε₂ in both, and no such range is 0.05 eV wide. Within that stretch it comes nearest at 3.18 eV, where ε is −0.77 + 20i along a, −1.9 + 19i along b and 2.0 + 20i along c."]}, "run_times": {"this_property": ["r²SCAN single point with independent-particle optics (6 atoms, 560 k-points, 280-point k-mesh for the optics, 116 bands, k·p interpolation between the k-points): 1.8 min on 4 vCPUs (Intel Xeon)."]}}